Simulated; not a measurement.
{"film": "amorphous In–Ga oxide (In:Ga = 1:1)", "defect": "one H in an oxygen vacancy", "series": "Single H atoms in oxygen vacancies in amorphous In–Ga oxide (In:Ga = 1:1), from site to site", "method": "Plane-wave PAW DFT in our DFT code, at the one k-point (¼, ¼, ¼) and at the film's own fixed lattice. r²SCAN found the structures, with the middle of a smooth cutoff at 330 eV in the searches and then at 540 eV. HSE06, DD-PBE0 and HISS are single points at those structures, at 510 eV. DD-PBE0 has 1/ε∞ = 0.275 of exact exchange, by the film's calculated ε∞, and HISS is a double range-separated hybrid. An even number of electrons was relaxed without spin, and then tested for a lower magnetic state in r²SCAN, but in the hybrids only at saddles with a narrow gap. \"HSE06, relaxed\" is no single point, but has each structure converged again in HSE06. At each charge DFT relaxed starting structures about the site, and for a full shell that stayed there a learned potential proposed more. The lowest form at the site was taken, which needn't be the lowest in the cell. Where hops were searched, it then settled, step by step, into any lower minimum that it reaches with its electrons kept, either over less than 0.2 eV or, if that minimum is no hop away, by a way no higher than its lowest hop. Values are for the settled form unless they say otherwise. Only forms with the H on metal were searched, and a hydroxyl beside trapped electrons may lie lower. Further electrons count as the defect's if a metal within 4.2 Å of the H has a good share of them, so their trap may be a new bond beside it. Some starts at −1 moved metals or an O by 1 to 3 Å to make room for one, and how fast such a form arises is unknown. The learned potential followed up only the first round of those starts, and only where that gave a new or lower form. A formation energy has the Fermi level at the conduction edge, counts O from ½O₂ and H from ½H₂ at rest, and has Kumagai and Oba's correction for a charge's images. A level (q/q′) is the Fermi level at which those charges tie. Levels are counted from the same method's conduction edge in the perfect cell, with its atoms at rest, so a negative one is in the gap and a positive one in the band. That edge is at Γ, from a 2×2×2 mesh. Electrons that spread over more than a quarter of the atoms are the band's, and give no value. Atoms' shares and charges, lengths and harmonic wavenumbers are r²SCAN's. A free energy adds the ideal gas and three modes for each atom that comes or goes, and no other change in the film's vibrations or edges. To see whether the glass itself had relaxed, each full shell's form was undone, with any missing O put back in the best of up to 25 holes. A form one hop away wasn't, and may include such a gain. It's the end of one of the lowest few hops, and others may end lower. In, Ga and Zn count as bonded to O within 2.65, 2.35 and 2.5 Å, and to H within 2.45, 2.2 and 2.25. A bond to O is broken or made if it passes that by 0.15 Å on both sides. Coordinates are in Å from the O, the vacant site, the H or the middle of two H.", "film's_making": "The film is modelled by 8 cubic, periodic and stoichiometric cells of 180 atoms, with no surface and no hydrogen of their own. A learned potential cooled each from a melt, at 10 K/ps from 1,900 to 700 K, at no pressure. r²SCAN relaxed the cells to zero pressure, though a cube keeps a shear stress of about 1 GPa, and aged them: it put a vacancy (neutral, and +2) or a proton at each O, or a hydride beside each metal atom, relaxed, undid that and relaxed again, and kept any form that was over 0.04 eV lower with no O–O or metal–metal bond. A wider search can still find lower ones. A sputtered or ALD film isn't made so, and its structure may differ.", "known_errors": "At 34 sites r²SCAN's search was repeated with twice the effort and another seed. Of their 60 forms, 49 kept their energy within 0.05 eV. Seven came out lower, by up to 0.4 eV (about 30% of r²SCAN's gap), and four higher, by up to 0.75. Forms in five compositions were relaxed again in cells eight times as large, in r²SCAN at the lower cutoff and with no new search. Some bare vacancies then gave their electrons to the band, and fell by 0.4 to 1.5 eV (30% of r²SCAN's gap or more), so the small cell can hold forms that a film wouldn't. They were all three neutral ones whose filled level lay within 0.3 eV of the conduction edge, three of 13 from there to 0.7, and seven of nine at +1 within 0.6, but none of 13 deeper forms. With electrons kept at the defect, 39 levels moved by 0.05 eV (root mean square; 4% of that gap), and 81 formation energies by 0.06, but 20 others, in which more than five atoms move over 0.5 Å, by 0.18 (15%). At the same structures, 16 r²SCAN levels differed in VASP by 0.04 eV, and 40 formation energies by 0.07 (root mean squares; 3 and 5% of the gap). From each method's conduction edge, 29 levels lay on average 0.57 eV higher in r²SCAN than in the RPA with G₀W₀'s edge, and 0.40 higher in HSE06 (19 and 14% of G₀W₀'s gap). DD-PBE0's and HISS's differed from the RPA's by 2 and 5% of it (root mean squares), though their gaps are 17% wider. Those tests were made before starts that rearrange the film were added at −1. With about twice the starts, that form's energy then stayed within 0.05 eV at 11 of 16 sites, fell at two, by up to 0.7 eV (about half of r²SCAN's gap), and rose at three, by up to 0.5. In cells eight times as large, 20 forms with two electrons trapped beside one H were relaxed again too. Five of the nine whose filled level lay over r²SCAN's conduction edge or within 0.3 eV of it gave them to the band, but none of 11 deeper ones. With their electrons kept, their levels moved by 0.05 eV (root mean square; 3% of r²SCAN's gap). ", "lab_check": "We found no measured thermodynamic level or formation energy of this defect in an amorphous film, so those and their trends with composition are unchecked. In crystalline ZnO, r²SCAN makes H on an O site a shallow donor, as is observed. Five of hydrogen's harmonic wavenumbers in crystalline ZnO and In₂O₃ were 5.3% from measured ones in r²SCAN (root mean square, with the stretches' anharmonicity taken out), which just misses our bar of 5%. This defect's two were 8% low and 5% high. HSE06's gap of amorphous InGaZnO₄ is 21% under measured ones, and DD-PBE0's and HISS's are 8 to 9% over.", "cell": {"atoms": "In36 Ga36 O108", "side_Å": 13.31, "film's_density_g/cm³": 6.02}, "site": "cell 4, site 131 (In2Ga), an O that was chosen at random, apart from its cell's others", "that_O_in_the_perfect_film": {"its_metals_(and_how_many_O_each_has)": "Ga at 1.83 Å (4 O), In at 2.09 Å (5 O), In at 2.10 Å (6 O)", "Bader_charge_e": -1.29, "electron's_potential_energy_over_the_mean_at_O_eV": 0.13, "atoms_within_3.5_Å_xyz": "O 0.00 0.00 0.00; Ga 0.07 1.11 -1.46; In 0.84 0.70 1.78; In -1.60 -1.18 0.65; O -0.91 -0.24 2.64; O 2.60 1.05 0.70; O 1.59 0.66 -2.41; O -2.97 -0.02 -0.51; O -0.25 2.89 -1.04; O -1.15 0.69 -2.80; O -0.21 2.46 2.18; O 2.79 -1.72 -0.69; O -1.55 -2.94 -0.57"}, "cell's_gap_eV": {"r²SCAN": 1.42, "HSE06": 2.5, "DD-PBE0": 3.45, "HISS": 3.5, "HSE06, relaxed": 2.54}, "calculated_static_permittivity_in_the_correction": 12.9, "charges": [{"charge": "+1", "starting_structures": "28", "hydrogen_is": "H on metal", "hydrogen": [{"nearest_O_Å": 2.575, "its_metals": "In at 1.88 Å (5 O), In at 2.00 Å (5 O)", "Bader_charge_e": -0.42}], "from_the_chosen_site_Å": 0.58, "film's_change": {"furthest_move": "O by 1.32 Å", "move_over_0.5_Å": "7 O, 3 In and 2 Ga", "bonds_broken": "6 In–O and 3 Ga–O", "bonds_made": "5 In–O and 4 Ga–O"}, "atoms_within_3.5_Å_xyz": "H 0.00 0.00 0.00; In -1.71 -0.69 0.38; In 0.48 1.48 1.25; O -1.13 0.32 2.29; O -0.53 2.56 -0.62; O 2.38 1.59 0.38; O 2.59 -1.13 -0.97; O -1.66 -2.47 -0.80; O -0.24 -1.04 -3.01; O -1.05 -2.53 1.72; O -3.05 0.59 -0.98; Ga 0.04 2.39 -2.33; O 1.52 1.42 -2.75", "H's_wavenumbers_cm⁻¹": [1273, 1020, 597], "formation_energy_eV": {"r²SCAN": 3.23, "HSE06": 3.36, "DD-PBE0": 3.81, "HISS": 4.21, "HSE06, relaxed": 3.4}, "of_which_the_images'_correction_in_r²SCAN_eV": 0.08, "to_add_for_a_free_energy_eV": {"note": "Those two gases can't be in equilibrium together. In H₂, water sets a far lower potential for O, which wasn't calculated."}}, {"charge": "0", "starting_structures": "7, of which 4 gave electrons to the conduction band", "hydrogen_is": "H on metal", "hydrogen": [{"nearest_O_Å": 2.591, "its_metals": "In at 1.89 Å (4 O), In at 1.99 Å (5 O)", "Bader_charge_e": -0.44}], "trapped_electrons": {"of_the_highest_filled_level": "Ga with 3 O has 31% (and gains 0.50 e)"}, "from_the_chosen_site_Å": 1.07, "film's_change": {"furthest_move": "O by 0.73 Å", "move_over_0.5_Å": "2 O", "bonds_broken": "2 In–O and 1 Ga–O"}, "trapped_electrons'_Kohn–Sham_level_eV": {"r²SCAN": 0.24, "HSE06": -0.1, "DD-PBE0": -0.91, "HISS": -0.58, "HSE06, relaxed": -0.42}, "formation_energy_eV": {"r²SCAN": 5.03, "HSE06": 4.91, "DD-PBE0": 4.95, "HISS": 5.23, "HSE06, relaxed": 4.89}}, {"charge": "−1", "starting_structures": "66, of which 41 gave electrons to the conduction band, 1 trapped their charge elsewhere in the film and 2 went to another place or bonding", "hydrogen_is": "H on metal", "hydrogen": [{"nearest_O_Å": 2.64, "its_metals": "In at 1.80 Å (4 O)", "Bader_charge_e": -0.44}], "trapped_electrons": {"of_the_highest_filled_level": "Ga with 3 O has 24% (and gains 0.75 e), In with 5 O has 11% (and gains 0.37 e), In with 4 O has 5% (and gains 0.33 e)", "closest_of_those_metals": "Ga–In at 3.08 Å, against 3.53 in the perfect film"}, "from_the_chosen_site_Å": 2.57, "film's_change": {"furthest_move": "O by 0.83 Å", "move_over_0.5_Å": "1 O"}, "atoms_within_3.5_Å_xyz": "H 0.00 0.00 0.00; In -0.62 1.69 0.02; O -0.03 -1.19 2.35; Ga 0.80 0.45 2.50; O 1.06 2.27 -1.14; O -2.51 0.91 0.93; O 2.27 -0.37 1.72; O 1.31 -0.56 -2.49; O 0.42 2.10 1.91; O -2.25 -1.82 0.25; Ga 1.42 -2.17 1.50; Ga 2.09 0.99 -1.95; In -2.11 -0.88 2.09; In -3.02 0.11 -1.15; In -0.91 -3.04 -0.73; O 2.36 -2.55 -0.09", "H's_wavenumbers_cm⁻¹": [1508, 699, 588], "trapped_electrons'_Kohn–Sham_level_eV": {"r²SCAN": -0.42, "HSE06": -0.96, "DD-PBE0": -1.8, "HISS": -1.48, "HSE06, relaxed": -1.01}, "formation_energy_eV": {"r²SCAN": 5.29, "HSE06": 5.0, "DD-PBE0": 4.66, "HISS": 5.11, "HSE06, relaxed": 4.96}, "of_which_the_images'_correction_in_r²SCAN_eV": 0.11, "to_add_for_a_free_energy_eV": {"note": "Those two gases can't be in equilibrium together. In H₂, water sets a far lower potential for O, which wasn't calculated."}}], "level_(+1/−1)_from_the_conduction_edge_eV": {"r²SCAN": 1.03, "HSE06": 0.82, "DD-PBE0": 0.42, "HISS": 0.45, "HSE06, relaxed": 0.78}, "stable_charge_at_the_conduction_edge,_before_any_hop": {"r²SCAN": "+1", "HSE06": "+1", "DD-PBE0": "+1", "HISS": "+1", "HSE06, relaxed": "+1"}, "those_methods_agree_on_it": true, "formation_energy_of_this_site's_vacancy_with_no_H,_before_any_settling_elsewhere,_by_charge_eV": {"+2": {"r²SCAN": 3.04, "HSE06": 3.3, "DD-PBE0": 4.15, "HISS": 4.47, "HSE06, relaxed": 3.36}, "0": {"r²SCAN": 4.06, "HSE06": 3.92, "DD-PBE0": 3.99, "HISS": 4.41}}, "energy_of_filling_it_from_H₂,_for_each_H,_with_electrons_at_the_conduction_edge_eV": {"from charge 0 to +1": {"r²SCAN": -0.83, "HSE06": -0.55, "DD-PBE0": -0.18, "HISS": -0.21}, "from charge +2 to +1": {"r²SCAN": 0.19, "HSE06": 0.07, "DD-PBE0": -0.34, "HISS": -0.26, "HSE06, relaxed": 0.04}}, "notes": ["At charge +1, the film doesn't go back once the defect is undone, but in r²SCAN stays 0.39 eV over where it began.", "At charge 0, in r²SCAN, HSE06, HISS and relaxed HSE06, the highest filled level lies over the conduction edge or within 0.6 eV of it, so in a larger cell the band may take its electrons."], "note_on_the_runs": "A run of rough relaxations has up to four, with the time of all and the steps of the longest.", "run_times": ["rough r²SCAN relaxations of a search, in our DFT code, 19 runs (180 atoms): 71 to 835 s each on 8 vCPUs (AMD EPYC).", "relaxations with a learned potential, and not DFT, 2 runs (180 atoms): 5 to 6 s each on one shared H100.", "rough r²SCAN relaxations of a search, in our DFT code, 30 runs (180 atoms): 112 to 3,316 s each on 4 vCPUs (AMD EPYC, Intel Xeon).", "r²SCAN relaxation and single point, in our DFT code, 4 runs (180 atoms): 296 to 492 s each on 8 vCPUs (AMD EPYC, Intel Xeon).", "single points in HSE06, DD-PBE0, HISS, with the search for lower states, in our DFT code, 2 runs (180 atoms): 39 to 57 s each on one H200.", "HSE06 relaxation and single point, in our DFT code, 2 runs (180 atoms): 21 to 31 s each on one H200.", "r²SCAN force constants by finite differences, in our DFT code, 3 runs (180 atoms): 272 to 364 s each on 8 vCPUs (AMD EPYC).", "single points in HSE06, DD-PBE0, HISS, with the search for lower states, in our DFT code, 2 runs (180 atoms): 51 to 110 s each on one H100.", "HSE06 relaxation and single point, in our DFT code, 2 runs (180 atoms): 31 to 64 s each on one H100.", "the molecule O₂ in each method, in our DFT code (2 atoms): 256 s on 8 vCPUs (AMD EPYC).", "the molecule H₂ in each method, in our DFT code (2 atoms): 149 s on 8 vCPUs (AMD EPYC).", "rough r²SCAN relaxations of a search, in our DFT code (180 atoms): 12 s on one H200.", "r²SCAN relaxation and single point, in our DFT code (180 atoms): 20 s on one H200.", "single points in r²SCAN, HSE06, DD-PBE0, HISS, with the search for lower states, in our DFT code (180 atoms): 140 s on one H200.", "single points in HSE06, with the search for lower states, in our DFT code (180 atoms): 45 s on one H200."]}